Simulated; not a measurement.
{"formula": "K2Tl2Se2S", "space_group": "C2/m", "property": "point defect", "of": {"defect": "Se vacancy"}, "method": {"name": "r²SCAN+rVV10 supercell at one k-point, searched from several starting structures in PBEsol, corrected for its size, and set against HSE06's band edges", "program": "VASP 6.6.1, with our DFT code for the band edges and the permittivity, and pydefect 0.10.1 for the correction", "known_error": "Seven anion vacancies' levels were 0.6 eV from measured ones on average; formation energies were 0.5 eV off for Schottky and Frenkel pairs, nearly all in halides, and a like calculation of neutral oxygen vacancies was 0.8 eV off."}, "notes": ["Only the nearest neighbours are listed, so longer bonds may be left out."], "caution": "Some of these results are doubtful; see the notes after them.", "values": {"stable_charges": null, "transition_levels": null, "formation_energy_with_fermi_level_at_valence_band_top_eV": null, "formation_energy_with_fermi_level_in_mid_gap_eV": null}, "structure": {"cell": {"a": 14.758, "b": 4.249, "c": 8.162, "beta": 119.08}, "sites": [["K", "4i", 0.4667, 0, 0.2483], ["Tl", "4i", 0.1957, 0, 0.2714], ["Se", "4i", 0.1563, 0, 0.5996], ["S", "2a", 0, 0, 0]], "relaxed_in": "r²SCAN+rVV10", "starting_structure": "a calculated one from the Alexandria database"}, "ground_state": {"method": "r²SCAN+rVV10", "program": "our DFT code", "energy_above_hull_meV_per_atom": 63, "magnetic_order": "none"}, "notes_on_the_results": {"notes": ["Charges from +2 to −2 were calculated, in a supercell of 56 atoms whose images lie 11.8 Å apart. There, at one mean-value k-point, away from Γ, VASP relaxed twelve defect structures with PBEsol, and then, with r²SCAN+rVV10, the best at each charge that the defect held. A relaxation stops, often at its first step in the second functional, once it is predicted to gain under 4 meV more in the first or 8 meV in the second, and that gain is counted. One that runs out of steps may have up to 50 meV left. The size correction (after Kumagai and Oba) uses a static permittivity taken as 8 to over 200 by axis. In our DFT code's perturbation theory with r²SCAN a polar vibration is imaginary, at 93i cm⁻¹, perhaps only for want of k-points, and that vibration is taken as real and very soft. That functional gives this crystal a direct gap of only 0.43 eV, so the permittivity is a rough one, from a coarse k-mesh that avoids the points of high symmetry.", "The band edges are HSE06's, by our DFT code, 0.4 eV apart. Aligned by the mean electrostatic potential, HSE06's valence-band top lies 0.04 eV below r²SCAN+rVV10's, and its conduction-band bottom 0.13 eV above r²SCAN+rVV10's, whose gap is 0.28 eV with the supercell's settings. These values leave out spin–orbit coupling, which hardly changes the ground state's gap. Unless it is said below, a deep level stays put while those edges move, so its depth changes by that edge's shift.", "The defect's levels aren't settled, since at a charge of 0, −1 and −2 the whole cell rearranged. Started from the same rearrangement, the perfect supercell falls by 0.26 eV in PBEsol, so at the search's rough settings the crystal itself isn't stable.", "The study goes on without counting those runs of the defect, so none of the numbers below is settled. That leaves no calculated state at a charge of 0, −1 and −2, though one there may be stable. It may lie far lower, so any formation energy below may be far too high, and any charge beyond those that were calculated is a guess. Started from the distortion around one of the defect's states, the perfect supercell falls by 0.26 eV in PBEsol, and each state's energy may hold a gain of that kind. As the Fermi level rises through the gap, the defect's charge goes from +2 to +1, then 0. (+2/+1) lies 0.15 eV above the valence-band top and 0.29 eV below the conduction-band bottom. (+1/0) isn't settled: at a charge of 0, a state that holds its electron may be missing. It isn't known whether the defect can turn negative.", "At a charge of +1, with one unpaired electron and 72% of the atoms' spin on one Tl, three Se and one S, its 3 nearest Tl (at first 2.86 to 3.00 Å away) move by 0.1 to 0.4 Å inwards, and its 2 nearest K (at first 3.40 Å away) move by under 0.05 Å on average. At a charge of +2, one K atom nearby moves 1.1 Å away from the site, and then has 2 S at 3.06 to 3.22 Å, 2 Se at 3.24 to 3.45 Å and 1 Tl at 3.58 Å, while one other K atom moves 1.0 Å away from the site.", "Formation energy, not settled: −0.16 eV with the Fermi level in mid-gap (−0.53 eV at the valence-band top and 0.05 eV or less at the conduction-band bottom), under the conditions of growth that favour the defect most, with a chemical potential, counted from the element at 0 K, of −0.48 eV for Se, in equilibrium with solid Tl₂Se (structure by analogy), solid K₃TlSe₃ from Alexandria and solid KTlSe₂ from the Materials Project. Where the energy is below zero, the defect would form until it had moved the Fermi level. These energies put the crystal 63 meV per atom above its competing phases of other formulas, so it is taken as level with them, which narrows the chemical potentials' range or fixes them.", "At a charge of −2 at least one starting structure didn't settle, or rearranged the whole cell, and is left out. That near the valence-band top, and at so high a charge, (+2/+1) may not lie in the gap at all, given the error of the correction for the cell's size.", "These further numbers aren't settled. States at a charge of 0, −1 and −2 aren't counted, since the whole cell rearranged. If they are counted, then by r²SCAN+rVV10's own states, at +2, +1, 0, −1 and −2, (+1/0) lies 0.22 eV inside the valence band, (0/−2) lies 0.03 eV above the valence-band top and the uncounted state at a charge of −1 misses being stable by 0.30 eV. A rearranged cell's energy may include the 0.26 eV that the perfect supercell gains too. The formation energy in mid-gap is then −0.99 eV, under the conditions of growth that favour the defect most.", "The remaining notes are on the crystal's structure and ground state.", "In r²SCAN+rVV10, a gap as narrow as this crystal's is often half the real one, or less."]}, "run_times": {"this_property": ["Our DFT code, r²SCAN single point, 2 runs (7 atoms): 9 s (48 k-points) and 19 s (200 k-points) on 4 vCPUs (Intel Xeon).", "Our DFT code, r²SCAN single point with band energies (7 atoms, 108 k-points, bands at 174 k-points): 9 s on 16 vCPUs (Intel Xeon).", "Our DFT code, r²SCAN single point with band energies, 4 runs (7 atoms, 108 k-points): from 11 s (bands at 4 k-points) to 19 s (bands at 79 k-points) on 4 vCPUs (Intel Xeon), summing to 60 s.", "Our DFT code, HSE06 single point with band energies, 2 runs (7 atoms, 80 k-points): 1.8 min (bands at 6 k-points) and 2.9 min (bands at 9 k-points) on 16 vCPUs (Intel Xeon).", "Our DFT code, r²SCAN DFPT permittivity and Born charges with their ground state (7 atoms, 45 k-points): 71 s on 16 vCPUs (Intel Xeon).", "Our DFT code, r²SCAN DFPT Γ-point phonons with their ground state (7 atoms, 45 k-points): 3.3 min on 16 vCPUs (Intel Xeon).", "pydefect, finite-size charge corrections, 15 runs: 3 to 5 s each on 4 vCPUs (AMD EPYC), summing to 50 s.", "Its runs, timed or not, include those on the perfect crystal, and any on an element, but not those behind its hull of competing phases."]}}